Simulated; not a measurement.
{"formula": "NbAlB4", "space_group": "P6/mmm", "property": "plasma frequency and Fermi velocity", "method": {"name": "r²SCAN", "program": "The DFT code and BoltzTraP2 26.3.1", "known_error": "In our tests on 28 metals, its plasma frequencies missed the measured ones by 13% in the median and were mostly too high, most of all in the magnets Fe and FeSn, at 1.7 and 2.6 times the measured."}, "notes": ["BoltzTraP2 interpolated the bands from 768 irreducible k-points. The sums over the Fermi surface are at 300 K, without spin–orbit coupling. The plasma frequency is Drude's, unscreened. All electrons are taken to have one mean free path λ, which isn't calculated. Correlations that make electrons heavier are left out."], "structure": {"cell": {"a": 2.999, "c": 6.824}, "sites": [["Nb", "1a", 0, 0, 0], ["Al", "1b", 0, 0, 0.5], ["B", "4h", "1/3", "2/3", 0.2621]], "relaxed_in": "r²SCAN", "starting_structure": "a calculated one, made by putting other elements into a structure from the Materials Project or the Crystallography Open Database and relaxing it with the learned potential PET-OMat"}, "values": {"plasma_frequency_eV": 4.72, "rms_fermi_velocity_1e5_m_per_s": 8.14, "resistivity_times_mean_free_path_1e-16_ohm_m2": 18.5, "lowest_plasma_frequency_eV": 4.05, "highest_plasma_frequency_eV": 5.03, "resistivity_times_mean_free_path_along_best_axis_1e-16_ohm_m2": 16.4, "resistivity_times_mean_free_path_along_worst_axis_1e-16_ohm_m2": 24.6}, "ground_state": {"method": "r²SCAN", "program": "dft", "energy_above_hull_meV_per_atom": 22, "magnetic_order": "none"}, "notes_on_the_results": {"notes": ["The plasma frequency is 5.03 eV in the ab plane and 4.05 along c, with a root mean square of 4.72. On their own k-mesh, these sums have 0.11 states per eV and atom at the Fermi level.", "The resistivity times λ is 16.4 × 10⁻¹⁶ Ω m² in the ab plane and 24.6 along c, with a harmonic mean of 18.5."]}, "run_times": {"this_property": ["r²SCAN single point with band energies, 4 runs (6 atoms, 1,014 k-points): from 8 s (bands at 320 k-points) to 11 s (bands at 312 k-points) on 4 vCPUs (AMD EPYC), summing to 38 s.", "r²SCAN single point with band energies (6 atoms, 1,014 k-points, bands at 768 k-points): 6 s on 16 vCPUs (AMD EPYC).", "BoltzTraP2, band interpolation and Boltzmann transport, 3 runs (6 atoms, 2 bands): from 6 s (120 irreducible k-points) to 9 s (768 irreducible k-points) on 4 vCPUs (Intel Xeon), summing to 21 s.", "Together these used 5.5 vCPU-minutes."]}}